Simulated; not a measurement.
{"material": "amorphous Be₀.₈La₀.₂O₁.₁ on GaN", "family": "amorphous insulators on GaN and silicon carbide", "design": {"channel": "GaN", "host": "Be", "guest": "La", "share": 0.2, "nitrogen": 0}, "what": "one periodic stack of amorphous Be₀.₈La₀.₂O₁.₁ and GaN(0001), with two interfaces", "formula": "Be56Ga120La14H18N120O86", "method": "Quenched from the melt with the learned potential PET-MAD, and partly relaxed in r²SCAN with the channel's inner planes held. The barriers use this stack's line-up, HSE06 edges for the channel, and dielectric-dependent PBE0 edges for the vibrating glass. The channel is two mirrored halves, whose backs are capped with hydrogen and face each other across a gap.", "check_against_measurements": {"summary": "Barriers for holes were compared with 18 photoemission values from three groups, mostly of simple oxides on GaN. A change of insulator within one group's values was 0.63 eV off, against 1.03 eV for predicting no change, but among the metal oxides alone it was hardly better than predicting no change. Barriers for electrons failed the same check (1.6 eV off, no better than no change), and oxynitrides, the interface's own dipole and the other properties are unchecked.", "properties": {"barrier for holes": {"bar": "missed, with an error in a change of 0.63 eV, where 0.5 was allowed and predicting no change gives 1.03", "least_change_taken_as_resolved": "0.65 eV"}}, "failed": {"barrier for electrons": "an error in a change of 1.63 eV, against a bar of 0.50 and 1.60 for predicting no change"}}, "known_limit": "Against 12 measured cases on GaN and SiC, ten of this method's conduction edges were within about 0.8 eV, as often high as low. MgO's was about 3 eV too low, and that of an oxide of Al and Ti 1.5 eV too high. So a change in the barrier for electrons between insulators was no better than predicting none.", "caveats": ["By our own rule, a cell is partly crystallised if its cations' strongest Bragg peak is over half a perfect crystal's. Glassy ones have 0.15 to 0.4 of it, and some lie between.", "The hybrid's gaps of these glasses can miss those of real films by about 2 eV either way. Silica's is 9.9 eV against a measured 8.9 (Afanas'ev and Stesmans, 2000), and MgO's barriers on GaN are 2.3 eV for holes and 0.1 for electrons, against a measured 1.2 and 2.8 (Supardan and colleagues, 2019)."], "quench_ps": 14.1, "partly_crystallised": false, "strongest_bragg_peak_of_the_cations": 0.111, "barriers_ev": {"electrons": 3.206, "holes": 0.692}, "r2scan_gap_at_one_k_point_ev": 1.907, "largest_force_left_ev_angstrom": 0.162, "structure_from_learned_potential": {"lattice_angstrom": [[9.567, 5.524, 0.0], [-9.567, 5.524, 0.0], [0.0, 0.0, 46.822]], "sites_fractional": [["Ga", 0.0046, 0.5036, 0.6005], ["Ga", 0.167, 0.8253, 0.5975], ["Ga", 0.0094, 0.9955, 0.6017], ["Ga", 0.1706, 0.3335, 0.5974], ["Ga", 0.3332, 0.659, 0.5989], ["Ga", 0.3317, 0.1642, 0.5913], ["Ga", 0.5058, 0.4997, 0.5985], ["Ga", 0.6646, 0.8271, 0.5965], ["Ga", 0.5014, 0.993, 0.5997], ["Ga", 0.6643, 0.3289, 0.5982], ["Ga", 0.8312, 0.6701, 0.5989], ["Ga", 0.8394, 0.1602, 0.6026], ["N", 0.1686, 0.6624, 0.5842], ["N", 0.3361, 0.998, 0.586], ["N", 0.1651, 0.1637, 0.584], ["N", 0.3393, 0.4971, 0.5847], ["N", 0.4963, 0.829, 0.5844], ["N", 0.4996, 0.33, 0.5843], ["N", 0.6668, 0.664, 0.583], ["N", 0.8403, 0.9962, 0.5875], ["N", 0.6701, 0.1614, 0.5875], ["N", 0.8335, 0.4999, 0.5868], ["N", 0.0038, 0.8313, 0.5855], ["N", 0.9998, 0.332, 0.587], ["Ga", 0.1667, 0.6652, 0.5432], ["Ga", 0.334, 0.998, 0.5429], ["Ga", 0.1644, 0.166, 0.5425], ["Ga", 0.3347, 0.5004, 0.5434], ["Ga", 0.4989, 0.8322, 0.5433], ["Ga", 0.5016, 0.3351, 0.5424], ["Ga", 0.6669, 0.6664, 0.5426], ["Ga", 0.835, 0.0002, 0.5447], ["Ga", 0.6677, 0.1655, 0.5446], ["Ga", 0.8343, 0.501, 0.5444], ["Ga", 0.9999, 0.8334, 0.5438], ["Ga", 0.9991, 0.3333, 0.5445], ["N", 0.0, 0.5, 0.5301], ["N", 0.1667, 0.8333, 0.5301], ["N", 0.0, 0.0, 0.5301], ["N", 0.1667, 0.3333, 0.5301], ["N", 0.3333, 0.6667, 0.5301], ["N", 0.3333, 0.1667, 0.5301], ["N", 0.5, 0.5, 0.5301], ["N", 0.6667, 0.8333, 0.5301], ["N", 0.5, 0.0, 0.5301], ["N", 0.6667, 0.3333, 0.5301], ["N", 0.8333, 0.6667, 0.5301], ["N", 0.8333, 0.1667, 0.5301], ["Ga", 0.0, 0.5, 0.4883], ["Ga", 0.1667, 0.8333, 0.4883], ["Ga", 0.0, 0.0, 0.4883], ["Ga", 0.1667, 0.3333, 0.4883], ["Ga", 0.3333, 0.6667, 0.4883], ["Ga", 0.3333, 0.1667, 0.4883], ["Ga", 0.5, 0.5, 0.4883], ["Ga", 0.6667, 0.8333, 0.4883], ["Ga", 0.5, 0.0, 0.4883], ["Ga", 0.6667, 0.3333, 0.4883], ["Ga", 0.8333, 0.6667, 0.4883], ["Ga", 0.8333, 0.1667, 0.4883], ["N", 0.1667, 0.6667, 0.4746], ["N", 0.3333, 1.0, 0.4746], ["N", 0.1667, 0.1667, 0.4746], ["N", 0.3333, 0.5, 0.4746], ["N", 0.5, 0.8333, 0.4746], ["N", 0.5, 0.3333, 0.4746], ["N", 0.6667, 0.6667, 0.4746], ["N", 0.8333, 1.0, 0.4746], ["N", 0.6667, 0.1667, 0.4746], ["N", 0.8333, 0.5, 0.4746], ["N", 0.0, 0.8333, 0.4746], ["N", 1.0, 0.3333, 0.4746], ["Ga", 0.1667, 0.6667, 0.4328], ["Ga", 0.3333, 1.0, 0.4328], ["Ga", 0.1667, 0.1667, 0.4328], ["Ga", 0.3333, 0.5, 0.4328], ["Ga", 0.5, 0.8333, 0.4328], ["Ga", 0.5, 0.3333, 0.4328], ["Ga", 0.6667, 0.6667, 0.4328], ["Ga", 0.8333, 1.0, 0.4328], ["Ga", 0.6667, 0.1667, 0.4328], ["Ga", 0.8333, 0.5, 0.4328], ["Ga", 0.0, 0.8333, 0.4328], ["Ga", 1.0, 0.3333, 0.4328], ["N", 0.0, 0.5, 0.4192], ["N", 0.1667, 0.8333, 0.4192], ["N", 0.0, 0.0, 0.4192], ["N", 0.1667, 0.3333, 0.4192], ["N", 0.3333, 0.6667, 0.4192], ["N", 0.3333, 0.1667, 0.4192], ["N", 0.5, 0.5, 0.4192], ["N", 0.6667, 0.8333, 0.4192], ["N", 0.5, 0.0, 0.4192], ["N", 0.6667, 0.3333, 0.4192], ["N", 0.8333, 0.6667, 0.4192], ["N", 0.8333, 0.1667, 0.4192], ["Ga", 0.0, 0.5, 0.3774], ["Ga", 0.1667, 0.8333, 0.3774], ["Ga", 0.0, 0.0, 0.3774], ["Ga", 0.1667, 0.3333, 0.3774], ["Ga", 0.3333, 0.6667, 0.3774], ["Ga", 0.3333, 0.1667, 0.3774], ["Ga", 0.5, 0.5, 0.3774], ["Ga", 0.6667, 0.8333, 0.3774], ["Ga", 0.5, 0.0, 0.3774], ["Ga", 0.6667, 0.3333, 0.3774], ["Ga", 0.8333, 0.6667, 0.3774], ["Ga", 0.8333, 0.1667, 0.3774], ["N", 0.1667, 0.6667, 0.3637], ["N", 0.3333, 1.0, 0.3637], ["N", 0.1667, 0.1667, 0.3637], ["N", 0.3333, 0.5, 0.3637], ["N", 0.5, 0.8333, 0.3637], ["N", 0.5, 0.3333, 0.3637], ["N", 0.6667, 0.6667, 0.3637], ["N", 0.8333, 1.0, 0.3637], ["N", 0.6667, 0.1667, 0.3637], ["N", 0.8333, 0.5, 0.3637], ["N", 0.0, 0.8333, 0.3637], ["N", 1.0, 0.3333, 0.3637], ["H", 0.3333, 1.0, 0.3419], ["H", 0.1667, 0.1667, 0.3419], ["H", 0.3333, 0.5, 0.3419], ["H", 0.5, 0.8333, 0.3419], ["H", 0.6667, 0.6667, 0.3419], ["H", 0.6667, 0.1667, 0.3419], ["H", 0.8333, 0.5, 0.3419], ["H", 0.0, 0.8333, 0.3419], ["H", 1.0, 0.3333, 0.3419], ["Ga", 0.9992, 0.5034, 0.0015], ["Ga", 0.166, 0.8329, 0.0079], ["Ga", 0.9973, 0.0016, 0.0013], ["Ga", 0.1724, 0.3456, 0.9969], ["Ga", 0.3401, 0.6744, 0.002], ["Ga", 0.3235, 0.1655, 0.9991], ["Ga", 0.4973, 0.4985, 0.0019], ["Ga", 0.6701, 0.8271, 0.9993], ["Ga", 0.5034, 0.0145, 0.9989], ["Ga", 0.6774, 0.3407, 0.9981], ["Ga", 0.8298, 0.6646, 0.001], ["Ga", 0.8336, 0.163, 0.997], ["N", 0.1701, 0.6687, 0.0152], ["N", 0.3315, 0.003, 0.0138], ["N", 0.1632, 0.1738, 0.0132], ["N", 0.3331, 0.5032, 0.0148], ["N", 0.5085, 0.8452, 0.0125], ["N", 0.4994, 0.3283, 0.0118], ["N", 0.665, 0.6638, 0.0153], ["N", 0.8303, 0.9972, 0.0138], ["N", 0.6744, 0.1738, 0.0128], ["N", 0.8341, 0.5032, 0.0154], ["N", 0.9986, 0.8337, 0.0137], ["N", 0.0004, 0.3339, 0.0115], ["Ga", 0.167, 0.665, 0.057], ["Ga", 0.3356, 0.0024, 0.0562], ["Ga", 0.1666, 0.1688, 0.0551], ["Ga", 0.3326, 0.4992, 0.0559], ["Ga", 0.5025, 0.8358, 0.0548], ["Ga", 0.5009, 0.3325, 0.0546], ["Ga", 0.6663, 0.6667, 0.0562], ["Ga", 0.832, 0.9998, 0.0552], ["Ga", 0.6691, 0.1684, 0.0546], ["Ga", 0.8326, 0.4997, 0.0561], ["Ga", 0.9978, 0.8331, 0.0564], ["Ga", 0.0001, 0.3322, 0.0543], ["N", 0.0, 0.5, 0.0691], ["N", 0.1667, 0.8333, 0.0691], ["N", 0.0, 0.0, 0.0691], ["N", 0.1667, 0.3333, 0.0691], ["N", 0.3333, 0.6667, 0.0691], ["N", 0.3333, 0.1667, 0.0691], ["N", 0.5, 0.5, 0.0691], ["N", 0.6667, 0.8333, 0.0691], ["N", 0.5, 0.0, 0.0691], ["N", 0.6667, 0.3333, 0.0691], ["N", 0.8333, 0.6667, 0.0691], ["N", 0.8333, 0.1667, 0.0691], ["Ga", 0.0, 0.5, 0.1109], ["Ga", 0.1667, 0.8333, 0.1109], ["Ga", 0.0, 0.0, 0.1109], ["Ga", 0.1667, 0.3333, 0.1109], ["Ga", 0.3333, 0.6667, 0.1109], ["Ga", 0.3333, 0.1667, 0.1109], ["Ga", 0.5, 0.5, 0.1109], ["Ga", 0.6667, 0.8333, 0.1109], ["Ga", 0.5, 0.0, 0.1109], ["Ga", 0.6667, 0.3333, 0.1109], ["Ga", 0.8333, 0.6667, 0.1109], ["Ga", 0.8333, 0.1667, 0.1109], ["N", 0.1667, 0.6667, 0.1246], ["N", 0.3333, 1.0, 0.1246], ["N", 0.1667, 0.1667, 0.1246], ["N", 0.3333, 0.5, 0.1246], ["N", 0.5, 0.8333, 0.1246], ["N", 0.5, 0.3333, 0.1246], ["N", 0.6667, 0.6667, 0.1246], ["N", 0.8333, 1.0, 0.1246], ["N", 0.6667, 0.1667, 0.1246], ["N", 0.8333, 0.5, 0.1246], ["N", 0.0, 0.8333, 0.1246], ["N", 1.0, 0.3333, 0.1246], ["Ga", 0.1667, 0.6667, 0.1664], ["Ga", 0.3333, 1.0, 0.1664], ["Ga", 0.1667, 0.1667, 0.1664], ["Ga", 0.3333, 0.5, 0.1664], ["Ga", 0.5, 0.8333, 0.1664], ["Ga", 0.5, 0.3333, 0.1664], ["Ga", 0.6667, 0.6667, 0.1664], ["Ga", 0.8333, 1.0, 0.1664], ["Ga", 0.6667, 0.1667, 0.1664], ["Ga", 0.8333, 0.5, 0.1664], ["Ga", 0.0, 0.8333, 0.1664], ["Ga", 1.0, 0.3333, 0.1664], ["N", 0.0, 0.5, 0.1801], ["N", 0.1667, 0.8333, 0.1801], ["N", 0.0, 0.0, 0.1801], ["N", 0.1667, 0.3333, 0.1801], ["N", 0.3333, 0.6667, 0.1801], ["N", 0.3333, 0.1667, 0.1801], ["N", 0.5, 0.5, 0.1801], ["N", 0.6667, 0.8333, 0.1801], ["N", 0.5, 0.0, 0.1801], ["N", 0.6667, 0.3333, 0.1801], ["N", 0.8333, 0.6667, 0.1801], ["N", 0.8333, 0.1667, 0.1801], ["Ga", 0.0, 0.5, 0.2219], ["Ga", 0.1667, 0.8333, 0.2219], ["Ga", 0.0, 0.0, 0.2219], ["Ga", 0.1667, 0.3333, 0.2219], ["Ga", 0.3333, 0.6667, 0.2219], ["Ga", 0.3333, 0.1667, 0.2219], ["Ga", 0.5, 0.5, 0.2219], ["Ga", 0.6667, 0.8333, 0.2219], ["Ga", 0.5, 0.0, 0.2219], ["Ga", 0.6667, 0.3333, 0.2219], ["Ga", 0.8333, 0.6667, 0.2219], ["Ga", 0.8333, 0.1667, 0.2219], ["N", 0.1667, 0.6667, 0.2355], ["N", 0.3333, 1.0, 0.2355], ["N", 0.1667, 0.1667, 0.2355], ["N", 0.3333, 0.5, 0.2355], ["N", 0.5, 0.8333, 0.2355], ["N", 0.5, 0.3333, 0.2355], ["N", 0.6667, 0.6667, 0.2355], ["N", 0.8333, 1.0, 0.2355], ["N", 0.6667, 0.1667, 0.2355], ["N", 0.8333, 0.5, 0.2355], ["N", 0.0, 0.8333, 0.2355], ["N", 1.0, 0.3333, 0.2355], ["H", 0.3333, 1.0, 0.2573], ["H", 0.1667, 0.1667, 0.2573], ["H", 0.3333, 0.5, 0.2573], ["H", 0.5, 0.8333, 0.2573], ["H", 0.6667, 0.6667, 0.2573], ["H", 0.6667, 0.1667, 0.2573], ["H", 0.8333, 0.5, 0.2573], ["H", 0.0, 0.8333, 0.2573], ["H", 1.0, 0.3333, 0.2573], ["O", 0.8145, 0.7234, 0.6354], ["O", 0.1217, 0.9344, 0.9244], ["Be", 0.1738, 0.6521, 0.6509], ["O", 0.9235, 0.6025, 0.9188], ["O", 0.9931, 0.9978, 0.962], ["Be", 0.8539, 0.5347, 0.951], ["Be", 0.961, 0.9811, 0.7932], ["Be", 0.6457, 0.626, 0.9522], ["La", 0.7896, 0.1242, 0.7796], ["O", 0.8004, 0.9271, 0.8042], ["Be", 0.4701, 0.8034, 0.8128], ["Be", 0.3856, 0.5079, 0.8366], ["Be", 0.87, 0.5219, 0.8914], ["Be", 0.0724, 0.0826, 0.7411], ["Be", 0.2726, 0.5976, 0.7022], ["O", 0.015, 0.3399, 0.7651], ["O", 0.2065, 0.8624, 0.8792], ["Be", 0.0605, 0.3837, 0.7322], ["O", 0.2669, 0.3614, 0.7763], ["O", 0.7681, 0.5352, 0.6734], ["Be", 0.9589, 0.8385, 0.7139], ["O", 0.2888, 0.0059, 0.6705], ["Be", 0.5767, 0.0766, 0.8257], ["O", 0.5482, 0.9179, 0.835], ["La", 0.7532, 0.3731, 0.8375], ["O", 0.3905, 0.3717, 0.835], ["Be", 0.6474, 0.6786, 0.648], ["Be", 0.357, 0.1191, 0.7422], ["O", 0.4914, 0.5117, 0.9628], ["O", 0.4192, 0.0923, 0.8988], ["Be", 0.1142, 0.2743, 0.764], ["O", 0.1829, 0.5742, 0.7945], ["O", 0.2464, 0.4999, 0.8516], ["O", 0.1955, 0.3211, 0.6359], ["Be", 0.692, 0.5902, 0.7002], ["O", 0.6618, 0.8945, 0.8937], ["Be", 0.9787, 0.3389, 0.8871], ["Be", 0.2402, 0.5924, 0.8263], ["Be", 0.5037, 0.5725, 0.9057], ["La", 0.8023, 0.0121, 0.8533], ["O", 0.7897, 0.5749, 0.8716], ["Be", 0.117, 0.1766, 0.8884], ["O", 0.2157, 0.6885, 0.6833], ["Be", 0.9809, 0.7396, 0.7651], ["La", 0.1668, 0.6335, 0.9295], ["O", 0.4303, 0.6473, 0.8188], ["Be", 0.7725, 0.2722, 0.7243], ["Be", 0.1685, 0.9683, 0.8932], ["Be", 0.8699, 0.6941, 0.6631], ["O", 0.6395, 0.5838, 0.9173], ["Be", 0.2351, 0.7458, 0.7974], ["O", 0.7565, 0.1648, 0.8274], ["Be", 0.3159, 0.1379, 0.6878], ["O", 0.0246, 0.779, 0.8382], ["Be", 0.1703, 0.1835, 0.6506], ["O", 0.9022, 0.4316, 0.7994], ["O", 0.0953, 0.029, 0.6382], ["O", 0.1465, 0.8156, 0.7856], ["O", 0.5085, 0.0592, 0.9609], ["O", 0.2485, 0.4576, 0.6846], ["O", 0.9676, 0.985, 0.7169], ["O", 0.5563, 0.5153, 0.6363], ["Be", 0.032, 0.9362, 0.8498], ["O", 0.6293, 0.6666, 0.6814], ["O", 0.1137, 0.4232, 0.906], ["O", 0.0119, 0.1087, 0.771], ["O", 0.8452, 0.1523, 0.6425], ["O", 0.1779, 0.545, 0.7309], ["O", 0.3791, 0.8342, 0.9102], ["O", 0.3575, 0.9741, 0.7492], ["Be", 0.1389, 0.0537, 0.945], ["Be", 0.0518, 0.8497, 0.8069], ["O", 0.712, 0.3784, 0.959], ["Be", 0.3441, 0.9352, 0.8966], ["La", 0.877, 0.7942, 0.9156], ["O", 0.7302, 0.295, 0.7539], ["O", 0.0796, 0.0076, 0.8179], ["Be", 0.1823, 0.3859, 0.8757], ["O", 0.0149, 0.2344, 0.8716], ["Be", 0.5557, 0.7369, 0.6944], ["O", 0.0157, 0.5285, 0.64], ["O", 0.6575, 0.6392, 0.7724], ["O", 0.5491, 0.1033, 0.7919], ["O", 0.5278, 0.1633, 0.8449], ["La", 0.8469, 0.0588, 0.6926], ["O", 0.8696, 0.5816, 0.7582], ["Be", 0.8068, 0.44, 0.775], ["O", 0.0026, 0.8042, 0.6787], ["La", 0.3837, 0.5982, 0.7632], ["O", 0.4646, 0.2498, 0.7601], ["O", 0.3515, 0.6819, 0.9634], ["O", 0.2461, 0.7354, 0.8345], ["O", 0.9309, 0.825, 0.7834], ["O", 0.6147, 0.8934, 0.682], ["Be", 0.1584, 0.7858, 0.8505], ["O", 0.3984, 0.8167, 0.7857], ["O", 0.2087, 0.4028, 0.9577], ["O", 0.9263, 0.358, 0.7119], ["O", 0.2853, 0.1509, 0.9603], ["Be", 0.5924, 0.252, 0.7752], ["O", 0.6949, 0.1632, 0.7001], ["O", 0.8153, 0.7039, 0.719], ["O", 0.1146, 0.2647, 0.7259], ["O", 0.8017, 0.6456, 0.9619], ["Be", 0.7731, 0.7662, 0.7956], ["O", 0.0708, 0.1682, 0.9236], ["Be", 0.2086, 0.3164, 0.6989], ["O", 0.226, 0.2051, 0.6811], ["O", 0.6128, 0.7914, 0.6339], ["O", 0.6016, 0.9796, 0.7488], ["Be", 0.5159, 0.3249, 0.7303], ["La", 0.3064, 0.2065, 0.8003], ["O", 0.839, 0.1269, 0.9582], ["Be", 0.148, 0.3324, 0.9281], ["Be", 0.475, 0.9689, 0.7704], ["Be", 0.2524, 0.4661, 0.6524], ["Be", 0.0371, 0.4541, 0.7868], ["La", 0.4714, 0.9576, 0.7095], ["Be", 0.3296, 0.9244, 0.6501], ["Be", 0.3705, 0.5501, 0.9511], ["La", 0.0153, 0.6166, 0.7121], ["Be", 0.8462, 0.7048, 0.8475], ["Be", 0.6341, 0.5177, 0.8835], ["O", 0.4328, 0.6971, 0.7143], ["O", 0.1862, 0.8146, 0.6367], ["Be", 0.7329, 0.6022, 0.7454], ["Be", 0.646, 0.4588, 0.65], ["O", 0.5346, 0.3471, 0.8827], ["O", 0.3984, 0.6006, 0.9185], ["O", 0.8865, 0.4008, 0.8805], ["O", 0.6132, 0.476, 0.7245], ["La", 0.5816, 0.9149, 0.9385], ["La", 0.8255, 0.335, 0.6628], ["Be", 0.409, 0.3753, 0.8691], ["O", 0.4256, 0.1895, 0.711], ["O", 0.269, 0.3187, 0.8874], ["La", 0.444, 0.7434, 0.8717], ["O", 0.6433, 0.3283, 0.6371], ["La", 0.4963, 0.2575, 0.9362], ["Be", 0.6694, 0.5464, 0.7964], ["O", 0.7488, 0.6502, 0.8206], ["O", 0.1164, 0.0452, 0.8748], ["O", 0.4763, 0.9479, 0.6397], ["O", 0.2023, 0.069, 0.7515], ["Be", 0.1949, 0.9165, 0.7559], ["Be", 0.1248, 0.9129, 0.6587], ["Be", 0.4875, 0.1916, 0.8734], ["O", 0.6584, 0.4011, 0.7934], ["Be", 0.5665, 0.8794, 0.6506], ["O", 0.8734, 0.8458, 0.8633], ["O", 0.5117, 0.5566, 0.8727], ["O", 0.6738, 0.7871, 0.9599], ["Be", 0.9556, 0.1031, 0.9477], ["O", 0.2815, 0.6048, 0.6363], ["O", 0.9977, 0.5528, 0.9647], ["O", 0.0683, 0.8146, 0.7357]]}, "structure_after_r2scan": {"lattice_angstrom": [[9.567, 5.524, 0.0], [-9.567, 5.524, 0.0], [0.0, 0.0, 46.822]], "sites_fractional": [["Ga", 0.0029, 0.503, 0.6016], ["Ga", 0.1647, 0.8262, 0.5979], ["Ga", 0.0064, 0.9957, 0.6016], ["Ga", 0.1684, 0.333, 0.5976], ["Ga", 0.3319, 0.6592, 0.5981], ["Ga", 0.3305, 0.1638, 0.5918], ["Ga", 0.5034, 0.4989, 0.5981], ["Ga", 0.6617, 0.8266, 0.5969], ["Ga", 0.4947, 0.9895, 0.602], ["Ga", 0.6613, 0.3269, 0.5988], ["Ga", 0.8288, 0.6705, 0.5991], ["Ga", 0.8365, 0.1616, 0.6026], ["N", 0.1656, 0.6623, 0.5843], ["N", 0.3338, 0.9974, 0.5862], ["N", 0.1637, 0.1634, 0.5841], ["N", 0.3368, 0.496, 0.5843], ["N", 0.4944, 0.8302, 0.5844], ["N", 0.4981, 0.3293, 0.5842], ["N", 0.6647, 0.6642, 0.5829], ["N", 0.8373, 0.9963, 0.5875], ["N", 0.6648, 0.1585, 0.5878], ["N", 0.8315, 0.4993, 0.5873], ["N", 0.0014, 0.8317, 0.5855], ["N", 0.9986, 0.3326, 0.5869], ["Ga", 0.166, 0.6651, 0.5435], ["Ga", 0.3341, 0.9978, 0.5434], ["Ga", 0.1644, 0.1661, 0.5427], ["Ga", 0.3344, 0.5001, 0.5434], ["Ga", 0.4988, 0.8329, 0.5435], ["Ga", 0.5013, 0.3349, 0.5426], ["Ga", 0.6668, 0.6666, 0.5427], ["Ga", 0.8346, 0.0002, 0.5449], ["Ga", 0.6666, 0.1646, 0.5451], ["Ga", 0.8342, 0.5009, 0.5448], ["Ga", 0.9996, 0.8334, 0.544], ["Ga", 0.9989, 0.3337, 0.5447], ["N", 0.0, 0.5, 0.5301], ["N", 0.1667, 0.8333, 0.5301], ["N", 0.0, 0.0, 0.5301], ["N", 0.1667, 0.3333, 0.5301], ["N", 0.3333, 0.6667, 0.5301], ["N", 0.3333, 0.1667, 0.5301], ["N", 0.5, 0.5, 0.5301], ["N", 0.6667, 0.8333, 0.5301], ["N", 0.5, 0.0, 0.5301], ["N", 0.6667, 0.3333, 0.5301], ["N", 0.8333, 0.6667, 0.5301], ["N", 0.8333, 0.1667, 0.5301], ["Ga", 0.0, 0.5, 0.4883], ["Ga", 0.1667, 0.8333, 0.4883], ["Ga", 0.0, 0.0, 0.4883], ["Ga", 0.1667, 0.3333, 0.4883], ["Ga", 0.3333, 0.6667, 0.4883], ["Ga", 0.3333, 0.1667, 0.4883], ["Ga", 0.5, 0.5, 0.4883], ["Ga", 0.6667, 0.8333, 0.4883], ["Ga", 0.5, 0.0, 0.4883], ["Ga", 0.6667, 0.3333, 0.4883], ["Ga", 0.8333, 0.6667, 0.4883], ["Ga", 0.8333, 0.1667, 0.4883], ["N", 0.1667, 0.6667, 0.4746], ["N", 0.3333, 1.0, 0.4746], ["N", 0.1667, 0.1667, 0.4746], ["N", 0.3333, 0.5, 0.4746], ["N", 0.5, 0.8333, 0.4746], ["N", 0.5, 0.3333, 0.4746], ["N", 0.6667, 0.6667, 0.4746], ["N", 0.8333, 1.0, 0.4746], ["N", 0.6667, 0.1667, 0.4746], ["N", 0.8333, 0.5, 0.4746], ["N", 0.0, 0.8333, 0.4746], ["N", 1.0, 0.3333, 0.4746], ["Ga", 0.1667, 0.6667, 0.4328], ["Ga", 0.3333, 1.0, 0.4328], ["Ga", 0.1667, 0.1667, 0.4328], ["Ga", 0.3333, 0.5, 0.4328], ["Ga", 0.5, 0.8333, 0.4328], ["Ga", 0.5, 0.3333, 0.4328], ["Ga", 0.6667, 0.6667, 0.4328], ["Ga", 0.8333, 1.0, 0.4328], ["Ga", 0.6667, 0.1667, 0.4328], ["Ga", 0.8333, 0.5, 0.4328], ["Ga", 0.0, 0.8333, 0.4328], ["Ga", 1.0, 0.3333, 0.4328], ["N", 0.0, 0.5, 0.4192], ["N", 0.1667, 0.8333, 0.4192], ["N", 0.0, 0.0, 0.4192], ["N", 0.1667, 0.3333, 0.4192], ["N", 0.3333, 0.6667, 0.4192], ["N", 0.3333, 0.1667, 0.4192], ["N", 0.5, 0.5, 0.4192], ["N", 0.6667, 0.8333, 0.4192], ["N", 0.5, 0.0, 0.4192], ["N", 0.6667, 0.3333, 0.4192], ["N", 0.8333, 0.6667, 0.4192], ["N", 0.8333, 0.1667, 0.4192], ["Ga", 0.0, 0.5, 0.3774], ["Ga", 0.1667, 0.8333, 0.3774], ["Ga", 0.0, 0.0, 0.3774], ["Ga", 0.1667, 0.3333, 0.3774], ["Ga", 0.3333, 0.6667, 0.3774], ["Ga", 0.3333, 0.1667, 0.3774], ["Ga", 0.5, 0.5, 0.3774], ["Ga", 0.6667, 0.8333, 0.3774], ["Ga", 0.5, 0.0, 0.3774], ["Ga", 0.6667, 0.3333, 0.3774], ["Ga", 0.8333, 0.6667, 0.3774], ["Ga", 0.8333, 0.1667, 0.3774], ["N", 0.1667, 0.6667, 0.3637], ["N", 0.3333, 1.0, 0.3637], ["N", 0.1667, 0.1667, 0.3637], ["N", 0.3333, 0.5, 0.3637], ["N", 0.5, 0.8333, 0.3637], ["N", 0.5, 0.3333, 0.3637], ["N", 0.6667, 0.6667, 0.3637], ["N", 0.8333, 1.0, 0.3637], ["N", 0.6667, 0.1667, 0.3637], ["N", 0.8333, 0.5, 0.3637], ["N", 0.0, 0.8333, 0.3637], ["N", 1.0, 0.3333, 0.3637], ["H", 0.3333, 1.0, 0.3419], ["H", 0.1667, 0.1667, 0.3419], ["H", 0.3333, 0.5, 0.3419], ["H", 0.5, 0.8333, 0.3419], ["H", 0.6667, 0.6667, 0.3419], ["H", 0.6667, 0.1667, 0.3419], ["H", 0.8333, 0.5, 0.3419], ["H", 0.0, 0.8333, 0.3419], ["H", 1.0, 0.3333, 0.3419], ["Ga", 0.9996, 0.5048, 0.0012], ["Ga", 0.1658, 0.8334, 0.0073], ["Ga", 0.9977, 0.0035, 0.0018], ["Ga", 0.1724, 0.3465, 0.9968], ["Ga", 0.3399, 0.6753, 0.0018], ["Ga", 0.3238, 0.1675, 0.9994], ["Ga", 0.4979, 0.5001, 0.0017], ["Ga", 0.6709, 0.8281, 0.9991], ["Ga", 0.5028, 0.0146, 0.9984], ["Ga", 0.6771, 0.3415, 0.9982], ["Ga", 0.8303, 0.6655, 0.0007], ["Ga", 0.8329, 0.1636, 0.997], ["N", 0.1703, 0.6697, 0.0153], ["N", 0.3314, 0.0038, 0.0137], ["N", 0.1641, 0.1755, 0.0136], ["N", 0.3334, 0.5044, 0.0148], ["N", 0.5086, 0.846, 0.0125], ["N", 0.4998, 0.33, 0.0121], ["N", 0.6658, 0.6647, 0.0154], ["N", 0.83, 0.9983, 0.0142], ["N", 0.6734, 0.174, 0.0128], ["N", 0.8343, 0.5038, 0.0154], ["N", 0.9988, 0.8347, 0.0138], ["N", 0.0004, 0.3351, 0.0115], ["Ga", 0.1671, 0.6653, 0.0567], ["Ga", 0.3355, 0.0024, 0.0559], ["Ga", 0.1668, 0.1692, 0.0551], ["Ga", 0.3326, 0.4994, 0.0556], ["Ga", 0.5026, 0.8362, 0.0545], ["Ga", 0.501, 0.3329, 0.0545], ["Ga", 0.6663, 0.6668, 0.056], ["Ga", 0.8317, 0.9999, 0.0552], ["Ga", 0.6689, 0.1684, 0.0544], ["Ga", 0.8326, 0.4998, 0.0559], ["Ga", 0.9978, 0.8331, 0.0562], ["Ga", 0.0001, 0.3323, 0.054], ["N", 0.0, 0.5, 0.0691], ["N", 0.1667, 0.8333, 0.0691], ["N", 0.0, 0.0, 0.0691], ["N", 0.1667, 0.3333, 0.0691], ["N", 0.3333, 0.6667, 0.0691], ["N", 0.3333, 0.1667, 0.0691], ["N", 0.5, 0.5, 0.0691], ["N", 0.6667, 0.8333, 0.0691], ["N", 0.5, 0.0, 0.0691], ["N", 0.6667, 0.3333, 0.0691], ["N", 0.8333, 0.6667, 0.0691], ["N", 0.8333, 0.1667, 0.0691], ["Ga", 0.0, 0.5, 0.1109], ["Ga", 0.1667, 0.8333, 0.1109], ["Ga", 0.0, 0.0, 0.1109], ["Ga", 0.1667, 0.3333, 0.1109], ["Ga", 0.3333, 0.6667, 0.1109], ["Ga", 0.3333, 0.1667, 0.1109], ["Ga", 0.5, 0.5, 0.1109], ["Ga", 0.6667, 0.8333, 0.1109], ["Ga", 0.5, 0.0, 0.1109], ["Ga", 0.6667, 0.3333, 0.1109], ["Ga", 0.8333, 0.6667, 0.1109], ["Ga", 0.8333, 0.1667, 0.1109], ["N", 0.1667, 0.6667, 0.1246], ["N", 0.3333, 1.0, 0.1246], ["N", 0.1667, 0.1667, 0.1246], ["N", 0.3333, 0.5, 0.1246], ["N", 0.5, 0.8333, 0.1246], ["N", 0.5, 0.3333, 0.1246], ["N", 0.6667, 0.6667, 0.1246], ["N", 0.8333, 1.0, 0.1246], ["N", 0.6667, 0.1667, 0.1246], ["N", 0.8333, 0.5, 0.1246], ["N", 0.0, 0.8333, 0.1246], ["N", 1.0, 0.3333, 0.1246], ["Ga", 0.1667, 0.6667, 0.1664], ["Ga", 0.3333, 1.0, 0.1664], ["Ga", 0.1667, 0.1667, 0.1664], ["Ga", 0.3333, 0.5, 0.1664], ["Ga", 0.5, 0.8333, 0.1664], ["Ga", 0.5, 0.3333, 0.1664], ["Ga", 0.6667, 0.6667, 0.1664], ["Ga", 0.8333, 1.0, 0.1664], ["Ga", 0.6667, 0.1667, 0.1664], ["Ga", 0.8333, 0.5, 0.1664], ["Ga", 0.0, 0.8333, 0.1664], ["Ga", 1.0, 0.3333, 0.1664], ["N", 0.0, 0.5, 0.1801], ["N", 0.1667, 0.8333, 0.1801], ["N", 0.0, 0.0, 0.1801], ["N", 0.1667, 0.3333, 0.1801], ["N", 0.3333, 0.6667, 0.1801], ["N", 0.3333, 0.1667, 0.1801], ["N", 0.5, 0.5, 0.1801], ["N", 0.6667, 0.8333, 0.1801], ["N", 0.5, 0.0, 0.1801], ["N", 0.6667, 0.3333, 0.1801], ["N", 0.8333, 0.6667, 0.1801], ["N", 0.8333, 0.1667, 0.1801], ["Ga", 0.0, 0.5, 0.2219], ["Ga", 0.1667, 0.8333, 0.2219], ["Ga", 0.0, 0.0, 0.2219], ["Ga", 0.1667, 0.3333, 0.2219], ["Ga", 0.3333, 0.6667, 0.2219], ["Ga", 0.3333, 0.1667, 0.2219], ["Ga", 0.5, 0.5, 0.2219], ["Ga", 0.6667, 0.8333, 0.2219], ["Ga", 0.5, 0.0, 0.2219], ["Ga", 0.6667, 0.3333, 0.2219], ["Ga", 0.8333, 0.6667, 0.2219], ["Ga", 0.8333, 0.1667, 0.2219], ["N", 0.1667, 0.6667, 0.2355], ["N", 0.3333, 1.0, 0.2355], ["N", 0.1667, 0.1667, 0.2355], ["N", 0.3333, 0.5, 0.2355], ["N", 0.5, 0.8333, 0.2355], ["N", 0.5, 0.3333, 0.2355], ["N", 0.6667, 0.6667, 0.2355], ["N", 0.8333, 1.0, 0.2355], ["N", 0.6667, 0.1667, 0.2355], ["N", 0.8333, 0.5, 0.2355], ["N", 0.0, 0.8333, 0.2355], ["N", 1.0, 0.3333, 0.2355], ["H", 0.3333, 1.0, 0.2573], ["H", 0.1667, 0.1667, 0.2573], ["H", 0.3333, 0.5, 0.2573], ["H", 0.5, 0.8333, 0.2573], ["H", 0.6667, 0.6667, 0.2573], ["H", 0.6667, 0.1667, 0.2573], ["H", 0.8333, 0.5, 0.2573], ["H", 0.0, 0.8333, 0.2573], ["H", 1.0, 0.3333, 0.2573], ["O", 0.8066, 0.724, 0.6351], ["O", 0.1223, 0.9379, 0.9268], ["Be", 0.1725, 0.6521, 0.6487], ["O", 0.9176, 0.5933, 0.9185], ["O", 0.996, 0.0067, 0.9631], ["Be", 0.8519, 0.534, 0.9507], ["Be", 0.9457, 0.979, 0.7946], ["Be", 0.6477, 0.6275, 0.9519], ["La", 0.7767, 0.1246, 0.7802], ["O", 0.7868, 0.9249, 0.804], ["Be", 0.4614, 0.7961, 0.8125], ["Be", 0.3636, 0.4995, 0.8317], ["Be", 0.8611, 0.5131, 0.891], ["Be", 0.0511, 0.0459, 0.7465], ["Be", 0.2879, 0.6108, 0.701], ["O", 0.0024, 0.3452, 0.7617], ["O", 0.1753, 0.837, 0.8823], ["Be", 0.0517, 0.4009, 0.7293], ["O", 0.2521, 0.3635, 0.771], ["O", 0.7595, 0.5339, 0.673], ["Be", 0.9429, 0.832, 0.7151], ["O", 0.2709, 0.9933, 0.6722], ["Be", 0.5624, 0.0668, 0.8264], ["O", 0.5352, 0.9097, 0.8349], ["La", 0.7304, 0.3612, 0.838], ["O", 0.3849, 0.3734, 0.8334], ["Be", 0.6368, 0.674, 0.6475], ["Be", 0.3478, 0.1094, 0.7427], ["O", 0.4909, 0.5148, 0.9629], ["O", 0.3647, 0.0754, 0.8966], ["Be", 0.0972, 0.2755, 0.7588], ["O", 0.1643, 0.568, 0.7951], ["O", 0.2302, 0.4883, 0.8489], ["O", 0.1961, 0.3217, 0.636], ["Be", 0.6815, 0.5837, 0.7002], ["O", 0.6563, 0.8945, 0.8934], ["Be", 0.9704, 0.3346, 0.8873], ["Be", 0.1979, 0.577, 0.8277], ["Be", 0.5032, 0.5711, 0.9067], ["La", 0.7946, 0.0104, 0.8533], ["O", 0.7818, 0.5683, 0.8716], ["Be", 0.1085, 0.1714, 0.8886], ["O", 0.2486, 0.7295, 0.6786], ["Be", 0.9627, 0.7327, 0.7653], ["La", 0.1633, 0.6352, 0.9284], ["O", 0.4342, 0.6453, 0.8174], ["Be", 0.7801, 0.2858, 0.7262], ["Be", 0.1813, 0.9821, 0.8955], ["Be", 0.8556, 0.6947, 0.6636], ["O", 0.6394, 0.582, 0.9179], ["Be", 0.2208, 0.7404, 0.7987], ["O", 0.7413, 0.1572, 0.8279], ["Be", 0.3037, 0.1281, 0.6886], ["O", 0.0112, 0.7762, 0.8384], ["Be", 0.1698, 0.1842, 0.6507], ["O", 0.8849, 0.4172, 0.7996], ["O", 0.088, 0.0297, 0.6385], ["O", 0.1372, 0.8148, 0.7872], ["O", 0.5046, 0.0563, 0.9603], ["O", 0.2593, 0.4709, 0.6835], ["O", 0.9572, 0.9776, 0.7204], ["O", 0.5476, 0.5115, 0.636], ["Be", 0.018, 0.929, 0.851], ["O", 0.6236, 0.6627, 0.6807], ["O", 0.1071, 0.4219, 0.9057], ["O", 0.0074, 0.112, 0.7714], ["O", 0.8449, 0.1614, 0.6419], ["O", 0.1795, 0.5605, 0.7275], ["O", 0.3782, 0.8344, 0.9079], ["O", 0.3469, 0.964, 0.7489], ["Be", 0.1391, 0.0588, 0.946], ["Be", 0.0397, 0.8482, 0.8074], ["O", 0.7089, 0.3771, 0.9592], ["Be", 0.3245, 0.9201, 0.8946], ["La", 0.8884, 0.7945, 0.9131], ["O", 0.7142, 0.2901, 0.7543], ["O", 0.0621, 0.0053, 0.8193], ["Be", 0.1705, 0.3756, 0.8736], ["O", 0.0068, 0.2306, 0.8715], ["Be", 0.5638, 0.7442, 0.6946], ["O", 0.0127, 0.5237, 0.6415], ["O", 0.6442, 0.635, 0.7721], ["O", 0.5353, 0.0985, 0.7928], ["O", 0.5118, 0.1466, 0.8469], ["La", 0.8691, 0.0625, 0.6899], ["O", 0.8544, 0.577, 0.7594], ["Be", 0.7919, 0.4346, 0.7756], ["O", 0.9883, 0.8088, 0.6788], ["La", 0.3831, 0.6045, 0.7629], ["O", 0.4499, 0.2435, 0.7604], ["O", 0.3476, 0.6825, 0.9632], ["O", 0.2243, 0.7232, 0.8363], ["O", 0.9203, 0.8259, 0.7834], ["O", 0.6245, 0.8979, 0.6817], ["Be", 0.137, 0.7744, 0.8522], ["O", 0.3811, 0.8104, 0.7872], ["O", 0.2071, 0.4035, 0.9577], ["O", 0.9182, 0.3998, 0.712], ["O", 0.2883, 0.1585, 0.9606], ["Be", 0.5767, 0.2464, 0.7762], ["O", 0.7261, 0.1627, 0.704], ["O", 0.8021, 0.6982, 0.7193], ["O", 0.0852, 0.2763, 0.7201], ["O", 0.8009, 0.6447, 0.962], ["Be", 0.7592, 0.7628, 0.7954], ["O", 0.0687, 0.1713, 0.924], ["Be", 0.201, 0.3238, 0.6973], ["O", 0.2182, 0.2042, 0.6818], ["O", 0.6019, 0.7857, 0.6337], ["O", 0.5874, 0.9672, 0.7522], ["Be", 0.5035, 0.3183, 0.7306], ["La", 0.2795, 0.2074, 0.7981], ["O", 0.8359, 0.1275, 0.9585], ["Be", 0.1429, 0.3345, 0.9282], ["Be", 0.4602, 0.9614, 0.7719], ["Be", 0.2571, 0.4698, 0.6513], ["Be", 0.0209, 0.4496, 0.7856], ["La", 0.4892, 0.968, 0.7113], ["Be", 0.3028, 0.8789, 0.6579], ["Be", 0.3683, 0.5508, 0.9511], ["La", 0.031, 0.6399, 0.7091], ["Be", 0.8315, 0.698, 0.8472], ["Be", 0.6282, 0.512, 0.8844], ["O", 0.4405, 0.7055, 0.7143], ["O", 0.1679, 0.8048, 0.6367], ["Be", 0.7209, 0.5951, 0.7456], ["Be", 0.6365, 0.4551, 0.6501], ["O", 0.5251, 0.3381, 0.883], ["O", 0.3962, 0.5993, 0.9187], ["O", 0.8711, 0.3877, 0.8808], ["O", 0.5998, 0.469, 0.7242], ["La", 0.5765, 0.9077, 0.9375], ["La", 0.8152, 0.3351, 0.6649], ["Be", 0.4031, 0.3792, 0.8679], ["O", 0.4178, 0.1812, 0.7113], ["O", 0.2599, 0.3126, 0.8852], ["La", 0.4419, 0.7336, 0.8703], ["O", 0.6344, 0.3245, 0.6375], ["La", 0.4945, 0.2527, 0.9357], ["Be", 0.6548, 0.5422, 0.7967], ["O", 0.7361, 0.6473, 0.8203], ["O", 0.0976, 0.0317, 0.8771], ["O", 0.4631, 0.9352, 0.6414], ["O", 0.1932, 0.0589, 0.7534], ["Be", 0.1866, 0.9072, 0.7575], ["Be", 0.1154, 0.9123, 0.6586], ["Be", 0.4602, 0.1805, 0.873], ["O", 0.6437, 0.3967, 0.7939], ["Be", 0.5609, 0.8763, 0.6515], ["O", 0.857, 0.8372, 0.8634], ["O", 0.5085, 0.5499, 0.8741], ["O", 0.6725, 0.7876, 0.9603], ["Be", 0.9532, 0.1047, 0.9479], ["O", 0.2749, 0.6011, 0.6347], ["O", 0.9983, 0.5586, 0.9649], ["O", 0.0545, 0.8119, 0.7372]]}, "definitions": "The barrier for holes is the channel's valence edge less the insulator's, and that for electrons is the insulator's conduction edge less the channel's. By our own rule, the glass's valence edge passes over one filled level for every 20 anions, which in oxides usually puts it 0.2 to 0.7 eV under the highest, and with nitrogen can put it further. Its conduction edge passes over up to as many empty levels that are spread over fewer than ten atoms.", "run_times": ["r²SCAN and HSE06 on the channel's crystal (4 atoms): 11 s on 16 vCPUs (Intel Xeon).", "melt, quench and vibrations of the glass with PET-MAD, 6 runs (126 atoms): 3,064 to 4,142 s each on 4 vCPUs (AMD EPYC).", "r²SCAN relaxation of the glass in the DFT code, 6 runs (126 atoms): 111 to 193 s each on 16 vCPUs (AMD EPYC, Intel Xeon).", "levels of the glass in the DFT code, once with HSE06 and twice with dielectric-dependent PBE0, 6 runs (126 atoms): 184 to 277 s each on 16 vCPUs (AMD EPYC, Intel Xeon).", "melt and quench of the insulator on the channel with PET-MAD, 10 runs (324 atoms): 1,222 to 2,664 s each on 16 vCPUs (AMD EPYC, Intel Xeon).", "r²SCAN relaxation of the stack in the DFT code, 10 runs (414 atoms): 381 to 1,903 s each on 16 vCPUs (Intel Xeon)."]}